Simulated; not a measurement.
{"material": "amorphous Ta₀.₈Y₀.₂O₂.₃ on monolayer WS₂", "family": "amorphous insulators on monolayer channels", "design": {"channel": "WS2", "host": "Ta", "guest": "Y", "share": 0.2, "nitrogen": 0}, "what": "one periodic stack of amorphous Ta₀.₈Y₀.₂O₂.₃ and monolayer WS₂, with two interfaces", "formula": "Ta27W12Y7H8O82S24", "method": "A stack is periodic, with one perfect trigonal prismatic sheet of 12 formula units between the two faces of a film of the insulator. The film was melted and quenched alone by the learned potential PET-MAD, with every mass set to 25 u, and four hydrogens on each face, which extra anions balance (two H₂O in an oxide). Restraints kept it within 21 Å, the anions apart, and each hydrogen on an anion near its face. That potential, with D3's dispersion, laid the sheet on the film and set the stack's height. Then r²SCAN+rVV10 relaxed its atoms for up to about eight steps at Γ, and r²SCAN at one other k-point lined up the sheet and the film's middle by the potentials at their atoms. The insulator's edges are medians over 6 cells of the glass alone, which PET-MAD quenched and r²SCAN relaxed. They are from PBE0 with 1/ε∞ of exact exchange, in one snapshot of PET-MAD's zero-point and 300 K vibrations. The sheet is cut from the 2H crystal, as r²SCAN+rVV10 relaxes that. Its edges are the free sheet's in HSE06, each moved as spin–orbit coupling moves r²SCAN's. The code is our DFT code, but for the crystal, the spin–orbit shifts and the glass's ε∞, which are VASP's.", "check_against_measurements": {"summary": "This method failed its check, against 20 barriers for holes by photoemission on MoS₂ and WS₂ of one or more layers. A change of insulator was 1.31 eV off (root mean square), where 0.5 was allowed and predicting no change gives 1.28. The values were 1.0 eV off, and the worst, one each of TiO₂ and ZnO, 2.5 eV. Three changes of channel on silica were 0.95 eV off, against 0.57. Six conduction edges by internal photoemission were from 0.4 eV too low to 1.4 eV too high. These figures are from before hydrogen was tethered to the anions in the melt. The channel's gap, which the barrier for electrons subtracts, is unchecked, as are the density, the permittivity and the bonds.", "properties": {}}, "caveats": ["The barriers rest on the dipoles of the film's faces, which the potential and the assumed amount of hydrogen set, and the standard errors leave that out. The potential feels no long-range field, and nothing keeps a film unpolarised. So a stack's barriers are for the film's middle, between faces whose own can differ by 2 eV. An insulator that is grown on a sheet may meet it quite differently, and its screening of the sheet's gap isn't included.", "A stack has a gap if r²SCAN gives it over 0.3 eV at its one k-point. The others are averaged in, and the mean is unsound if they are the majority.", "By our own rule, a cell is partly crystallised if its cations' strongest Bragg peak is over half a perfect crystal's. Glassy ones have 0.15 to 0.4 of it, and some lie between.", "The hybrid's gaps of these glasses can miss those of real films by about 2 eV either way. Silica's is 9.9 eV against a measured 8.9 (Afanas'ev and Stesmans, 2000).", "The quick quench leaves defects in some films, such as molecules of water, or silicon with under four anions."], "this_stack": {"electron_barrier_ev": 1.681, "hole_barrier_ev": 1.8, "r2scan_gap_at_one_k_point_ev": 2.493}, "mean_of_all_stacks": {"electron_barrier_ev": 1.006, "hole_barrier_ev": 2.474, "percent_with_a_gap": 100.0}, "partly_crystallised": false, "strongest_bragg_peak_of_the_cations": 0.239, "closest_pair_across_without_hydrogen": {"atoms": "S–O", "angstrom": 3.06}, "hydrogens_on_no_anion": 0, "oxygens_with_two_or_more_hydrogens": 2, "quench_ps": 14.4, "structure_from_learned_potential": {"lattice_angstrom": [[10.97, 0.0, 0.0], [-5.485, 9.5, 0.0], [0.0, 0.0, 25.898]], "sites_fractional": [["W", 0.1824, 0.6729, 0.0603], ["S", 0.8492, 0.3386, 0.9998], ["S", 0.8498, 0.3386, 0.1202], ["W", 0.3487, 0.0042, 0.0602], ["S", 0.0163, 0.6721, 0.0003], ["S", 0.0155, 0.6718, 0.121], ["W", 0.1833, 0.1715, 0.0596], ["S", 0.8496, 0.8387, 0.0003], ["S", 0.8491, 0.8382, 0.1208], ["W", 0.3498, 0.5045, 0.0593], ["S", 0.0157, 0.1707, 0.9997], ["S", 0.0172, 0.1721, 0.1199], ["W", 0.5153, 0.838, 0.0603], ["S", 0.1822, 0.5052, 0.9996], ["S", 0.1822, 0.5051, 0.1187], ["W", 0.5159, 0.3384, 0.0593], ["S", 0.1821, 0.0036, 0.9999], ["S", 0.1829, 0.0056, 0.1205], ["W", 0.6828, 0.6722, 0.0603], ["S", 0.349, 0.3379, 0.999], ["S", 0.3502, 0.3382, 0.1194], ["W", 0.8491, 0.0045, 0.0604], ["S", 0.5166, 0.6724, 0.9998], ["S", 0.5148, 0.6707, 0.1203], ["W", 0.6832, 0.1716, 0.0601], ["S", 0.3488, 0.8378, 0.0001], ["S", 0.3494, 0.8389, 0.1207], ["W", 0.85, 0.5054, 0.0602], ["S", 0.516, 0.1703, 0.9997], ["S", 0.5161, 0.1723, 0.1199], ["W", 0.0158, 0.838, 0.0605], ["S", 0.6837, 0.5062, 0.9999], ["S", 0.6823, 0.5049, 0.1201], ["W", 0.0151, 0.3374, 0.0596], ["S", 0.6824, 0.0043, 0.0001], ["S", 0.6822, 0.0051, 0.1205], ["O", 0.2105, 0.3772, 0.2184], ["Ta", 0.3158, 0.2709, 0.7873], ["O", 0.0116, 0.2935, 0.4639], ["O", 0.1211, 0.174, 0.777], ["Y", 0.2098, 0.9242, 0.5212], ["O", 0.5329, 0.482, 0.6335], ["O", 0.6813, 0.131, 0.5393], ["O", 0.5235, 0.9491, 0.7901], ["O", 0.9608, 0.2173, 0.2401], ["O", 0.2293, 0.7113, 0.6458], ["O", 0.1716, 0.8497, 0.4411], ["O", 0.2263, 0.0661, 0.3649], ["Ta", 0.1633, 0.8432, 0.6782], ["O", 0.325, 0.8239, 0.5498], ["O", 0.7246, 0.5056, 0.5647], ["Ta", 0.598, 0.5848, 0.5739], ["O", 0.8234, 0.0135, 0.4781], ["O", 0.4926, 0.3762, 0.384], ["Ta", 0.3629, 0.0331, 0.4006], ["O", 0.0886, 0.9064, 0.8417], ["O", 0.1893, 0.8542, 0.2466], ["O", 0.371, 0.1431, 0.8003], ["O", 0.3683, 0.4044, 0.8419], ["O", 0.4031, 0.363, 0.7276], ["Ta", 0.4292, 0.3601, 0.4594], ["O", 0.5186, 0.1461, 0.3646], ["Ta", 0.1903, 0.4476, 0.4679], ["O", 0.4489, 0.9916, 0.4603], ["Ta", 0.0319, 0.9969, 0.3774], ["O", 0.2267, 0.2903, 0.4977], ["O", 0.9587, 0.0075, 0.6478], ["O", 0.2985, 0.5789, 0.7467], ["O", 0.4731, 0.4801, 0.5204], ["O", 0.2137, 0.5374, 0.5322], ["O", 0.4697, 0.8907, 0.2867], ["O", 0.0204, 0.2172, 0.5673], ["O", 0.1155, 0.6269, 0.3267], ["O", 0.8362, 0.6244, 0.7943], ["O", 0.5504, 0.2434, 0.5927], ["O", 0.1346, 0.9832, 0.7109], ["O", 0.3611, 0.1649, 0.4589], ["Ta", 0.8373, 0.5734, 0.4973], ["O", 0.142, 0.8918, 0.6073], ["O", 0.9281, 0.7445, 0.6604], ["O", 0.0771, 0.0472, 0.449], ["O", 0.3641, 0.9999, 0.6706], ["O", 0.8734, 0.6878, 0.9019], ["O", 0.8665, 0.4244, 0.5169], ["Y", 0.8454, 0.2756, 0.7092], ["O", 0.6596, 0.6628, 0.7236], ["O", 0.2468, 0.4756, 0.6307], ["Ta", 0.6995, 0.8005, 0.4514], ["O", 0.6757, 0.7473, 0.3043], ["O", 0.7231, 0.1913, 0.4343], ["O", 0.7358, 0.6887, 0.4966], ["O", 0.915, 0.7216, 0.2438], ["Ta", 0.3057, 0.6732, 0.5861], ["Ta", 0.1472, 0.6047, 0.7638], ["O", 0.9094, 0.5778, 0.4258], ["O", 0.1662, 0.5812, 0.4274], ["O", 0.5825, 0.6465, 0.4081], ["Ta", 0.0983, 0.6935, 0.3961], ["O", 0.9561, 0.9567, 0.3052], ["O", 0.4223, 0.6444, 0.3297], ["Ta", 0.5469, 0.5425, 0.3459], ["Ta", 0.997, 0.0512, 0.7232], ["O", 0.8556, 0.3221, 0.3398], ["Y", 0.4435, 0.5862, 0.6864], ["O", 0.4288, 0.4409, 0.2865], ["Ta", 0.9254, 0.2135, 0.3202], ["O", 0.6112, 0.151, 0.7084], ["Y", 0.4743, 0.2499, 0.666], ["O", 0.5387, 0.834, 0.6981], ["O", 0.634, 0.4174, 0.4645], ["O", 0.2764, 0.6386, 0.2454], ["O", 0.0416, 0.2463, 0.6887], ["O", 0.9923, 0.426, 0.7642], ["O", 0.3297, 0.448, 0.4241], ["O", 0.8277, 0.0623, 0.7381], ["O", 0.7255, 0.557, 0.3339], ["Ta", 0.2658, 0.7752, 0.2891], ["O", 0.4632, 0.9919, 0.8883], ["Ta", 0.733, 0.3087, 0.571], ["O", 0.2644, 0.2194, 0.6326], ["Ta", 0.6024, 0.869, 0.326], ["Ta", 0.0207, 0.1363, 0.499], ["O", 0.1803, 0.6801, 0.829], ["O", 0.735, 0.4451, 0.703], ["O", 0.5723, 0.8301, 0.4903], ["Ta", 0.9507, 0.873, 0.6022], ["O", 0.2789, 0.8381, 0.7437], ["Ta", 0.1395, 0.2809, 0.6257], ["O", 0.7613, 0.8363, 0.8454], ["Ta", 0.8658, 0.7555, 0.3046], ["Ta", 0.8155, 0.6282, 0.7205], ["O", 0.621, 0.9086, 0.3951], ["Y", 0.6816, 0.8571, 0.7699], ["Ta", 0.6371, 0.0371, 0.4755], ["O", 0.7572, 0.7692, 0.5901], ["O", 0.0357, 0.6737, 0.7238], ["O", 0.1266, 0.3662, 0.3154], ["O", 0.8487, 0.851, 0.4013], ["Y", 0.2859, 0.9123, 0.8251], ["Y", 0.7025, 0.35, 0.3904], ["O", 0.7546, 0.0391, 0.3021], ["O", 0.0376, 0.9947, 0.5443], ["O", 0.9895, 0.7282, 0.5275], ["Ta", 0.2885, 0.4932, 0.2823], ["O", 0.9838, 0.1445, 0.3746], ["O", 0.4817, 0.6828, 0.5979], ["O", 0.8375, 0.3193, 0.6269], ["O", 0.2968, 0.8546, 0.3612], ["O", 0.8965, 0.8743, 0.7584], ["O", 0.0138, 0.7911, 0.3536], ["Ta", 0.4813, 0.9588, 0.7197], ["Ta", 0.8964, 0.7828, 0.8383], ["H", 0.0845, 0.81, 0.2404], ["H", 0.912, 0.131, 0.2207], ["H", 0.0659, 0.28, 0.227], ["H", 0.2174, 0.4276, 0.1867], ["H", 0.5435, 0.0139, 0.8663], ["H", 0.3502, 0.4816, 0.8399], ["H", 0.4933, 0.0554, 0.9176], ["H", 0.7862, 0.6239, 0.9186]]}, "structure_after_r2scan": {"lattice_angstrom": [[10.97, 0.0, 0.0], [-5.485, 9.5, 0.0], [0.0, 0.0, 25.898]], "sites_fractional": [["W", 0.1892, 0.6794, 0.0569], ["S", 0.8559, 0.3452, 0.996], ["S", 0.8563, 0.3449, 0.1174], ["W", 0.3558, 0.0113, 0.0568], ["S", 0.0234, 0.6787, 0.9963], ["S", 0.0226, 0.6789, 0.1177], ["W", 0.1897, 0.1782, 0.0563], ["S", 0.856, 0.8453, 0.9961], ["S", 0.856, 0.8452, 0.1176], ["W", 0.3566, 0.5115, 0.0563], ["S", 0.0224, 0.1778, 0.9958], ["S", 0.0229, 0.1779, 0.1168], ["W", 0.5223, 0.8447, 0.0569], ["S", 0.1894, 0.5123, 0.996], ["S", 0.1891, 0.5123, 0.1161], ["W", 0.5223, 0.3447, 0.0566], ["S", 0.1892, 0.011, 0.9959], ["S", 0.1892, 0.0118, 0.1173], ["W", 0.6896, 0.679, 0.0568], ["S", 0.3562, 0.3449, 0.9957], ["S", 0.3564, 0.3445, 0.117], ["W", 0.8558, 0.0112, 0.0566], ["S", 0.5231, 0.6788, 0.996], ["S", 0.5223, 0.6779, 0.1174], ["W", 0.6896, 0.1784, 0.0568], ["S", 0.3555, 0.8444, 0.9963], ["S", 0.3561, 0.8455, 0.1177], ["W", 0.8568, 0.512, 0.0569], ["S", 0.5228, 0.1778, 0.9961], ["S", 0.5226, 0.1782, 0.1173], ["W", 0.0223, 0.8448, 0.0567], ["S", 0.6891, 0.5114, 0.9968], ["S", 0.6893, 0.5116, 0.1174], ["W", 0.0221, 0.3445, 0.0563], ["S", 0.689, 0.0113, 0.9961], ["S", 0.6894, 0.0116, 0.1174], ["O", 0.2148, 0.3834, 0.2189], ["Ta", 0.3075, 0.2565, 0.7879], ["O", 0.01, 0.2942, 0.4644], ["O", 0.1137, 0.163, 0.7769], ["Y", 0.2148, 0.9291, 0.5237], ["O", 0.5255, 0.4776, 0.6341], ["O", 0.6882, 0.1392, 0.5405], ["O", 0.5215, 0.9405, 0.7907], ["O", 0.9667, 0.2162, 0.2418], ["O", 0.2192, 0.7007, 0.6471], ["O", 0.1738, 0.8523, 0.4443], ["O", 0.2284, 0.0702, 0.3678], ["Ta", 0.1565, 0.8339, 0.6795], ["O", 0.3197, 0.8186, 0.5522], ["O", 0.7186, 0.5026, 0.5658], ["Ta", 0.5936, 0.5846, 0.5758], ["O", 0.8233, 0.0169, 0.4796], ["O", 0.4971, 0.3801, 0.3846], ["Ta", 0.3657, 0.0372, 0.4033], ["O", 0.0758, 0.8974, 0.8431], ["O", 0.1944, 0.8617, 0.2476], ["O", 0.3619, 0.1258, 0.7954], ["O", 0.3594, 0.373, 0.8475], ["O", 0.3942, 0.3565, 0.7294], ["Ta", 0.4312, 0.3658, 0.4594], ["O", 0.52, 0.1484, 0.3666], ["Ta", 0.1883, 0.4476, 0.4678], ["O", 0.4521, 0.9986, 0.4636], ["Ta", 0.0333, 0.9995, 0.3792], ["O", 0.2252, 0.2923, 0.4986], ["O", 0.9642, 0.0018, 0.6468], ["O", 0.2906, 0.5711, 0.7484], ["O", 0.4718, 0.4818, 0.5207], ["O", 0.2088, 0.5342, 0.5325], ["O", 0.473, 0.8978, 0.2895], ["O", 0.0151, 0.2143, 0.5684], ["O", 0.1179, 0.6346, 0.3278], ["O", 0.8221, 0.61, 0.7931], ["O", 0.5527, 0.2412, 0.5956], ["O", 0.1283, 0.9727, 0.7136], ["O", 0.3644, 0.1712, 0.4603], ["Ta", 0.8337, 0.5752, 0.4986], ["O", 0.144, 0.8911, 0.609], ["O", 0.9289, 0.7391, 0.6599], ["O", 0.0758, 0.0457, 0.4508], ["O", 0.358, 0.9942, 0.6736], ["O", 0.8605, 0.6683, 0.8988], ["O", 0.8689, 0.4308, 0.5191], ["Y", 0.843, 0.2615, 0.7102], ["O", 0.6516, 0.6578, 0.7226], ["O", 0.2402, 0.4665, 0.6309], ["Ta", 0.6979, 0.8035, 0.453], ["O", 0.6776, 0.7515, 0.3059], ["O", 0.7256, 0.1976, 0.4354], ["O", 0.7317, 0.6914, 0.4988], ["O", 0.9197, 0.7277, 0.2458], ["Ta", 0.299, 0.666, 0.5875], ["Ta", 0.1383, 0.5958, 0.765], ["O", 0.9133, 0.586, 0.4287], ["O", 0.1672, 0.5842, 0.4282], ["O", 0.5805, 0.6477, 0.4102], ["Ta", 0.1018, 0.6988, 0.3977], ["O", 0.958, 0.9625, 0.3066], ["O", 0.4246, 0.6493, 0.331], ["Ta", 0.5489, 0.5476, 0.3471], ["Ta", 0.9926, 0.04, 0.7222], ["O", 0.8577, 0.3264, 0.3406], ["Y", 0.4336, 0.5766, 0.6881], ["O", 0.4299, 0.4449, 0.2884], ["Ta", 0.9296, 0.2189, 0.3216], ["O", 0.6091, 0.1437, 0.7092], ["Y", 0.4746, 0.248, 0.6688], ["O", 0.5285, 0.8247, 0.6982], ["O", 0.6393, 0.4255, 0.4652], ["O", 0.2807, 0.6458, 0.2468], ["O", 0.039, 0.2358, 0.6898], ["O", 0.9845, 0.4162, 0.7644], ["O", 0.3274, 0.4457, 0.4234], ["O", 0.8218, 0.0505, 0.7375], ["O", 0.7289, 0.5634, 0.3358], ["Ta", 0.2696, 0.7819, 0.2904], ["O", 0.4582, 0.9886, 0.8826], ["Ta", 0.7366, 0.3147, 0.5741], ["O", 0.2643, 0.2144, 0.6328], ["Ta", 0.6058, 0.8749, 0.3279], ["Ta", 0.0222, 0.1393, 0.5003], ["O", 0.1669, 0.6693, 0.8303], ["O", 0.7189, 0.4409, 0.7006], ["O", 0.5717, 0.8352, 0.4914], ["Ta", 0.9509, 0.8635, 0.5992], ["O", 0.2723, 0.8265, 0.7448], ["Ta", 0.1358, 0.271, 0.6265], ["O", 0.7472, 0.8196, 0.8453], ["Ta", 0.8683, 0.7611, 0.3061], ["Ta", 0.8075, 0.6232, 0.7196], ["O", 0.623, 0.9149, 0.3969], ["Y", 0.6732, 0.8481, 0.7701], ["Ta", 0.6428, 0.0446, 0.4771], ["O", 0.7536, 0.7659, 0.5935], ["O", 0.0268, 0.6658, 0.7256], ["O", 0.1293, 0.3742, 0.3173], ["O", 0.8466, 0.8553, 0.4022], ["Y", 0.269, 0.9007, 0.8257], ["Y", 0.7045, 0.3549, 0.3906], ["O", 0.758, 0.044, 0.3039], ["O", 0.0432, 0.0007, 0.5457], ["O", 0.9773, 0.7344, 0.5338], ["Ta", 0.2903, 0.498, 0.283], ["O", 0.9872, 0.1492, 0.376], ["O", 0.476, 0.6788, 0.5983], ["O", 0.8425, 0.3237, 0.6294], ["O", 0.2977, 0.8589, 0.3637], ["O", 0.8889, 0.8615, 0.7587], ["O", 0.0154, 0.7976, 0.3563], ["Ta", 0.4757, 0.952, 0.7208], ["Ta", 0.8846, 0.7708, 0.8365], ["H", 0.0896, 0.8164, 0.2416], ["H", 0.9259, 0.1234, 0.2268], ["H", 0.0712, 0.2803, 0.2288], ["H", 0.2164, 0.4341, 0.1879], ["H", 0.5272, 0.0012, 0.8556], ["H", 0.3481, 0.4537, 0.8525], ["H", 0.5002, 0.0631, 0.9079], ["H", 0.7721, 0.591, 0.9102]]}, "definitions": "The barrier for holes is the channel's valence edge less the insulator's, and that for electrons is the insulator's conduction edge less the channel's. By our own rule, the glass's valence edge passes over one filled level for every 20 anions, which in oxides usually puts it 0.2 to 0.7 eV under the highest, and with nitrogen can put it further. Its conduction edge passes over up to as many empty levels that are spread over fewer than ten atoms.", "run_times": ["r²SCAN and HSE06 on the channel in our DFT code, 2 runs (3 to 12 atoms): 22 to 28 s each on 16 vCPUs (AMD EPYC, Intel Xeon).", "melt, quench and vibrations of the glass with PET-MAD, 6 runs (99 atoms): 1,159 to 2,492 s each on 4 vCPUs (AMD EPYC, Intel Xeon).", "r²SCAN relaxation of the glass in our DFT code, 6 runs (99 atoms): 208 to 518 s each on 16 vCPUs (AMD EPYC, Intel Xeon).", "levels of the glass in our DFT code, once with HSE06 and twice with dielectric-dependent PBE0, 6 runs (99 atoms): 199 to 825 s each on 16 vCPUs (AMD EPYC, Intel Xeon).", "melt and quench of the film with PET-MAD, 16 runs (124 atoms): 1,203 to 2,579 s each on 4 vCPUs (AMD EPYC, Intel Xeon).", "relaxation of the sheet on the film with PET-MAD and D3, 16 runs (160 atoms): 367 to 577 s each on 4 vCPUs (AMD EPYC, Intel Xeon).", "r²SCAN+rVV10 relaxation of the stack in our DFT code, 16 runs (160 atoms): 64 to 126 s each on 16 vCPUs (AMD EPYC, Intel Xeon)."]}